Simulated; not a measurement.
{"material": "amorphous Sc₀.₆Y₀.₄O₁.₅ on GaN", "family": "amorphous insulators on GaN and silicon carbide", "design": {"channel": "GaN", "host": "Sc", "guest": "Y", "share": 0.4, "nitrogen": 0}, "what": "one cell of amorphous Sc₀.₆Y₀.₄O₁.₅", "formula": "Sc24Y16O60", "method": "Quenched from the melt with the learned potential PET-MAD, which also gave the vibrations, and relaxed with its cell in r²SCAN (our DFT code). The gap with vibrations is from one snapshot, so its difference from the gap at rest is noisy. A gap is at Γ. It passes over one filled level for every 20 anions, and up to as many empty ones that are spread over fewer than ten atoms. The optical permittivity is from r²SCAN in VASP.", "check_against_measurements": {"summary": "Barriers for holes were compared with 18 photoemission values from three groups, mostly of simple oxides on GaN. A change of insulator within one group's values was 0.63 eV off, against 1.03 eV for predicting no change, but among the metal oxides alone it was hardly better than predicting no change. Barriers for electrons failed the same check (1.6 eV off, no better than no change), and oxynitrides, the interface's own dipole and the other properties are unchecked.", "properties": {"barrier for holes": {"bar": "missed, with an error in a change of 0.63 eV, where 0.5 was allowed and predicting no change gives 1.03", "least_change_taken_as_resolved": "0.65 eV"}}, "failed": {"barrier for electrons": "an error in a change of 1.63 eV, against a bar of 0.50 and 1.60 for predicting no change"}}, "known_limit": "Against 12 measured cases on GaN and SiC, ten of this method's conduction edges were within about 0.8 eV, as often high as low. MgO's was about 3 eV too low, and that of an oxide of Al and Ti 1.5 eV too high. So a change in the barrier for electrons between insulators was no better than predicting none.", "caveats": ["By our own rule, a cell is partly crystallised if its cations' strongest Bragg peak is over half a perfect crystal's. Glassy ones have 0.15 to 0.4 of it, and some lie between.", "The hybrid's gaps of these glasses can miss those of real films by about 2 eV either way. Silica's is 9.9 eV against a measured 8.9 (Afanas'ev and Stesmans, 2000), and MgO's barriers on GaN are 2.3 eV for holes and 0.1 for electrons, against a measured 1.2 and 2.8 (Supardan and colleagues, 2019)."], "quench_ps": 13.8, "partly_crystallised": false, "density_g_cm3": 4.232, "optical_permittivity_zz": 3.971, "gap_ev": {"r2scan": 4.272, "hse06": 5.371, "dielectric_dependent_pbe0": 6.135, "dielectric_dependent_pbe0_with_vibrations": 5.793}, "cations": {"Sc": {"anions_around": 5.792, "median_bond_angstrom": 2.112}, "Y": {"anions_around": 6.438, "median_bond_angstrom": 2.276}}, "largest_force_left_ev_angstrom": 0.028, "structure_from_learned_potential": {"lattice_angstrom": [[11.075, 0.0, 0.0], [0.0, 11.075, 0.0], [0.0, 0.0, 11.075]], "sites_fractional": [["O", 0.2351, 0.9183, 0.1166], ["Y", 0.0329, 0.8394, 0.0227], ["O", 0.2121, 0.4944, 0.4087], ["O", 0.1312, 0.9318, 0.8828], ["Sc", 0.2844, 0.5818, 0.891], ["Y", 0.1513, 0.6169, 0.1583], ["O", 0.7242, 0.3553, 0.0314], ["Sc", 0.3746, 0.1647, 0.233], ["O", 0.5981, 0.8681, 0.0675], ["O", 0.6476, 0.9671, 0.7873], ["Sc", 0.4674, 0.0162, 0.4518], ["O", 0.6771, 0.654, 0.9262], ["Y", 0.6589, 0.9673, 0.2407], ["O", 0.7194, 0.3664, 0.2757], ["O", 0.4764, 0.3199, 0.1376], ["Sc", 0.2545, 0.0304, 0.9704], ["Sc", 0.1762, 0.1407, 0.4735], ["Sc", 0.9288, 0.155, 0.3374], ["O", 0.5581, 0.5935, 0.1283], ["Sc", 0.7993, 0.5691, 0.593], ["O", 0.1323, 0.6627, 0.7167], ["O", 0.093, 0.6567, 0.9749], ["Y", 0.1752, 0.8836, 0.3235], ["Sc", 0.4101, 0.2735, 0.9637], ["O", 0.406, 0.9518, 0.6047], ["O", 0.2536, 0.2567, 0.344], ["O", 0.1213, 0.9152, 0.6323], ["O", 0.4126, 0.9862, 0.9088], ["O", 0.2981, 0.4621, 0.632], ["Y", 0.1166, 0.2953, 0.0196], ["Y", 0.006, 0.5356, 0.8401], ["O", 0.8465, 0.821, 0.9835], ["Sc", 0.7191, 0.7291, 0.0829], ["O", 0.5203, 0.0873, 0.1369], ["O", 0.0528, 0.0341, 0.3714], ["O", 0.5454, 0.2125, 0.8618], ["O", 0.2904, 0.7251, 0.2612], ["O", 0.7518, 0.1366, 0.2799], ["O", 0.5487, 0.3896, 0.5667], ["Y", 0.7466, 0.7887, 0.8028], ["Sc", 0.6167, 0.494, 0.9625], ["Sc", 0.4028, 0.49, 0.1411], ["Sc", 0.8705, 0.4178, 0.1486], ["O", 0.2772, 0.1817, 0.0765], ["O", 0.4999, 0.1892, 0.3746], ["O", 0.0022, 0.5135, 0.2504], ["Y", 0.4328, 0.0999, 0.7292], ["O", 0.3029, 0.0309, 0.3698], ["Sc", 0.0038, 0.776, 0.6372], ["Y", 0.41, 0.8131, 0.1249], ["O", 0.6642, 0.6869, 0.6399], ["O", 0.0351, 0.7768, 0.2187], ["O", 0.836, 0.15, 0.5098], ["O", 0.4276, 0.455, 0.9442], ["O", 0.8213, 0.2039, 0.7561], ["O", 0.9561, 0.6456, 0.5108], ["O", 0.0095, 0.1492, 0.9351], ["Sc", 0.6553, 0.3053, 0.7142], ["Sc", 0.9353, 0.2808, 0.6018], ["O", 0.3151, 0.2088, 0.5896], ["O", 0.7903, 0.5796, 0.1693], ["O", 0.0402, 0.426, 0.6654], ["Sc", 0.1334, 0.5515, 0.567], ["O", 0.03, 0.277, 0.4378], ["O", 0.6352, 0.463, 0.7873], ["Y", 0.3806, 0.356, 0.4696], ["O", 0.1966, 0.7296, 0.4879], ["Sc", 0.6383, 0.5244, 0.2792], ["Y", 0.6754, 0.257, 0.4444], ["O", 0.3837, 0.6779, 0.7842], ["Y", 0.2889, 0.8007, 0.6541], ["O", 0.0874, 0.1846, 0.6512], ["O", 0.496, 0.8762, 0.3186], ["O", 0.4427, 0.6927, 0.5302], ["Y", 0.0226, 0.037, 0.7586], ["O", 0.6542, 0.9582, 0.4813], ["O", 0.7238, 0.6015, 0.4207], ["Sc", 0.2083, 0.3159, 0.7156], ["O", 0.2201, 0.43, 0.1484], ["Y", 0.8945, 0.6712, 0.3188], ["O", 0.9456, 0.3981, 0.9773], ["O", 0.3266, 0.6441, 0.052], ["O", 0.5968, 0.1564, 0.6152], ["O", 0.2848, 0.1976, 0.8412], ["O", 0.1795, 0.4246, 0.8721], ["Sc", 0.3324, 0.6344, 0.4034], ["Sc", 0.592, 0.0208, 0.956], ["Y", 0.6141, 0.7682, 0.4595], ["Sc", 0.6475, 0.2323, 0.1479], ["O", 0.7864, 0.3864, 0.5848], ["Sc", 0.1158, 0.3727, 0.3047], ["O", 0.8765, 0.9111, 0.6884], ["O", 0.7475, 0.7983, 0.2706], ["O", 0.7356, 0.1124, 0.0277], ["O", 0.8856, 0.6555, 0.7382], ["Y", 0.4996, 0.5611, 0.675], ["Sc", 0.8442, 0.2249, 0.9366], ["O", 0.454, 0.5052, 0.3284], ["Sc", 0.7349, 0.0342, 0.6308], ["O", 0.9908, 0.2725, 0.194]]}, "structure_after_r2scan": {"lattice_angstrom": [[11.11, -0.156, 0.202], [-0.156, 11.087, 0.209], [0.202, 0.209, 11.036]], "sites_fractional": [["O", 0.2279, 0.9219, 0.1184], ["Y", 0.038, 0.8284, 0.0247], ["O", 0.196, 0.5145, 0.3862], ["O", 0.1331, 0.933, 0.8828], ["Sc", 0.2855, 0.5786, 0.908], ["Y", 0.161, 0.6176, 0.1748], ["O", 0.7244, 0.352, 0.0299], ["Sc", 0.3704, 0.164, 0.2351], ["O", 0.6026, 0.8675, 0.0607], ["O", 0.6496, 0.966, 0.7906], ["Sc", 0.47, 0.012, 0.4459], ["O", 0.6808, 0.6507, 0.9261], ["Y", 0.6687, 0.9676, 0.2247], ["O", 0.7138, 0.3662, 0.2745], ["O", 0.474, 0.3171, 0.136], ["Sc", 0.2489, 0.0361, 0.9712], ["Sc", 0.1737, 0.1378, 0.4792], ["Sc", 0.9295, 0.1523, 0.3427], ["O", 0.5684, 0.5785, 0.1241], ["Sc", 0.7905, 0.5663, 0.6022], ["O", 0.1238, 0.664, 0.7089], ["O", 0.1043, 0.6489, 0.9813], ["Y", 0.1722, 0.8845, 0.3268], ["Sc", 0.4084, 0.2747, 0.9629], ["O", 0.4043, 0.9556, 0.6071], ["O", 0.2554, 0.2608, 0.3474], ["O", 0.1218, 0.9195, 0.6293], ["O", 0.41, 0.9873, 0.9187], ["O", 0.29, 0.4642, 0.6093], ["Y", 0.1158, 0.2959, 0.0203], ["Y", 0.0101, 0.5394, 0.8394], ["O", 0.8543, 0.815, 0.9795], ["Sc", 0.7184, 0.7245, 0.0813], ["O", 0.5147, 0.0828, 0.1415], ["O", 0.053, 0.0342, 0.3747], ["O", 0.5453, 0.2123, 0.8626], ["O", 0.2967, 0.7382, 0.2653], ["O", 0.7525, 0.1373, 0.2828], ["O", 0.5456, 0.3886, 0.5731], ["Y", 0.7465, 0.7885, 0.8008], ["Sc", 0.6213, 0.4883, 0.9574], ["Sc", 0.4077, 0.4882, 0.1435], ["Sc", 0.8706, 0.4167, 0.15], ["O", 0.2742, 0.1828, 0.0797], ["O", 0.5014, 0.1919, 0.3738], ["O", 0.9976, 0.508, 0.2487], ["Y", 0.4288, 0.1024, 0.7268], ["O", 0.3035, 0.0307, 0.3702], ["Sc", 0.0016, 0.7769, 0.6301], ["Y", 0.4084, 0.8314, 0.1206], ["O", 0.6626, 0.6917, 0.6409], ["O", 0.0387, 0.7719, 0.2232], ["O", 0.8361, 0.1496, 0.5128], ["O", 0.4313, 0.4568, 0.9395], ["O", 0.8206, 0.2109, 0.761], ["O", 0.9527, 0.6453, 0.5095], ["O", 0.0105, 0.1507, 0.9343], ["Sc", 0.6578, 0.3055, 0.7152], ["Sc", 0.9336, 0.2813, 0.6051], ["O", 0.312, 0.2078, 0.5924], ["O", 0.7938, 0.5792, 0.1691], ["O", 0.0377, 0.425, 0.6676], ["Sc", 0.1257, 0.5545, 0.5582], ["O", 0.0317, 0.273, 0.4396], ["O", 0.6483, 0.4693, 0.7766], ["Y", 0.3877, 0.3525, 0.4679], ["O", 0.1977, 0.7345, 0.488], ["Sc", 0.6385, 0.5233, 0.2822], ["Y", 0.6779, 0.2532, 0.4464], ["O", 0.3738, 0.6715, 0.7818], ["Y", 0.2858, 0.7992, 0.6536], ["O", 0.0845, 0.1844, 0.6534], ["O", 0.5043, 0.88, 0.3179], ["O", 0.4438, 0.6936, 0.5308], ["Y", 0.02, 0.0314, 0.7617], ["O", 0.6533, 0.9589, 0.4854], ["O", 0.7192, 0.597, 0.4253], ["Sc", 0.2043, 0.3183, 0.7124], ["O", 0.2217, 0.4311, 0.1402], ["Y", 0.892, 0.6638, 0.318], ["O", 0.9469, 0.3952, 0.978], ["O", 0.3392, 0.6487, 0.0616], ["O", 0.5998, 0.157, 0.6193], ["O", 0.2858, 0.2018, 0.8424], ["O", 0.1819, 0.4263, 0.8666], ["Sc", 0.3345, 0.639, 0.4048], ["Sc", 0.5913, 0.0263, 0.9512], ["Y", 0.6188, 0.7698, 0.4561], ["Sc", 0.6417, 0.2318, 0.1534], ["O", 0.7871, 0.3828, 0.5779], ["Sc", 0.1161, 0.371, 0.3024], ["O", 0.8763, 0.9114, 0.6827], ["O", 0.7465, 0.7949, 0.2676], ["O", 0.7324, 0.109, 0.036], ["O", 0.8828, 0.6541, 0.7389], ["Y", 0.4958, 0.5608, 0.6758], ["Sc", 0.8468, 0.2259, 0.9395], ["O", 0.4506, 0.5079, 0.3284], ["Sc", 0.7328, 0.0301, 0.6285], ["O", 0.9914, 0.272, 0.1963]]}, "run_times": ["r²SCAN and HSE06 on the channel's crystal in our DFT code (4 atoms): 11 s on 16 vCPUs (Intel Xeon).", "melt, quench and vibrations of the glass with PET-MAD, 6 runs (100 atoms): 2,386 to 2,491 s each on 4 vCPUs (AMD EPYC).", "r²SCAN relaxation of the glass in our DFT code, 6 runs (100 atoms): 140 to 402 s each on 16 vCPUs (AMD EPYC, Intel Xeon).", "levels of the glass in our DFT code, once with HSE06 and twice with dielectric-dependent PBE0, 6 runs (100 atoms): 221 to 456 s each on 16 vCPUs (AMD EPYC, Intel Xeon).", "melt and quench of the insulator on the channel with PET-MAD, 10 runs (282 atoms): 940 to 3,531 s each on 16 vCPUs (AMD EPYC, Intel Xeon).", "r²SCAN relaxation of the stack in our DFT code, 10 runs (372 atoms): 369 to 1,076 s each on 16 vCPUs (AMD EPYC, Intel Xeon)."]}